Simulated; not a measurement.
{"formula": "Cu2ZnSiS4", "space_group": "Pmn2_1", "property": "vacancy", "of": {"defect": "Si vacancy", "ends_as": "Cu on Si's site beside a vacancy of Cu", "charge": 0}, "method": {"name": "r²SCAN supercell, relaxed in a fixed cell", "program": "dft", "known_error": "In 25 pure metals the vacancy's energy was 0.3 eV from the measured one on average and up to 1.1 eV off, and five vacancies other than O's in compounds with a gap were 0.2 to 1.1 eV too low; no alloy or metallic compound was checked, and of magnetic compounds only two oxides, whose O vacancies were 0.3 and 0.9 eV too high."}, "notes": ["It is in a supercell of 64 atoms that repeats every 11.5 Å.", "In the compound the chemical potential of Si is at most its element's, and wherever it is lower, the vacancy costs less by as much.", "Only the neutral defect was calculated, though in a crystal with a gap a charged one may cost less.", "The remaining notes are on the crystal's structure and ground state.", "r²SCAN puts Cu's and Ag's filled d levels too high, so such a compound's gap is typically 0.6 to 1.1 eV too narrow, and can close."], "values": {"formation_energy_with_its_atom_put_in_its_element_eV": 3.27, "the_same_with_no_atom_moved_eV": 4.91, "element_as": "Si (space group Fd-3m)", "change_of_net_moment_muB": null}, "structure": {"cell": {"a": 7.311, "b": 6.41, "c": 6.116}, "sites": [["Cu", "4b", 0.248, 0.1717, 0], ["Zn", "2a", 0, 0.3483, 0.4908], ["Si", "2a", 0, 0.6702, 0.9897], ["S", "2a", 0, 0.3553, 0.8738], ["S", "2a", 0, 0.6804, 0.3405], ["S", "4b", 0.2371, 0.8341, 0.8712]], "relaxed_in": "r²SCAN", "starting_structure": "a measured one from the Crystallography Open Database"}, "ground_state": {"method": "r²SCAN", "program": "dft", "energy_above_hull_meV_per_atom": 0, "magnetic_order": "none"}, "notes_on_the_results": {"notes": ["Relaxing moves the nearest atoms: 4 S by 0.08 Å outwards on average. One Cu atom moves into the empty site and leaves its own, so the defect is an antisite beside a vacancy of Cu. The distances that shorten by 0.4 Å or more, to under 3.6 Å, are 1 Cu–S from 5.59 to 2.23 Å and 2 Cu–S from 4.21 to 2.24 Å.", "It has a moment of 1.87 μB. A state with another net moment lies within 0.03 eV of this one, so its moment is unsure. The crystal's gap in r²SCAN is 1.79 eV, and the vacancy leaves 4.0 empty states about 0.1 eV above the valence band.", "A learned potential (PET-OMat) gave DFT its first guess. It also pushed the atoms around this vacancy to look for other minima, and the lowest that it reached in that way led DFT to a higher form. Six further starting structures for DFT had a new bond or two between the vacancy's anions. Those gave no clearly lower form. The potential also relaxed nearby atoms of other elements into the empty site. Only its lowest result was a further starting structure for DFT, with one Cu moved in from 3.7 Å away. That led to the lowest form. No run began with a new bond between the anions around the site that the Cu left, which might lower the form with the moved Cu. A form with the site still empty could persist behind a barrier, which wasn't calculated. Such a search can miss a still lower form. Also relaxed: the same site from its first guess, 1.14 eV higher (its largest move is Zn's 0.14 Å); the same site from a pushed guess, 1.64 eV higher (its largest move is S's 0.68 Å and its shortest new contact is S–S at 2.18 Å); the same site from a starting structure with bonded anions, 1.92 eV higher (its largest move is S's 1.05 Å and its shortest new contact is S–S at 2.25 Å); the same site from a starting structure with bonded anions, 2.29 eV higher. Part of that comparison is only on the relaxation's coarser k-points."]}, "run_times": {"this_property": ["The learned potential PET-OMat, relaxations of a supercell with a vacancy (63 atoms, 1 defect position): 32 s on 16 vCPUs (AMD EPYC).", "r²SCAN relaxation in a fixed cell, 18 runs (63 atoms, 8 k-points): from 44 s (6 steps) to 2.2 min (spin-polarised, 6 steps) on 16 vCPUs, summing to 24 min.", "r²SCAN relaxation in a fixed cell, 2 runs (8 k-points): 2.5 min (64 atoms, 5 steps) and 6.7 min (63 atoms, 4 steps) on 4 vCPUs (Intel Xeon).", "r²SCAN single point, 34 runs (63 atoms, spin-polarised): from 36 s to 1.7 min (both of those: 8 k-points) on 16 vCPUs, summing to 33 min.", "r²SCAN single point, 10 runs: from 11 s (16 atoms, 64 k-points) to 15 min (63 atoms, 16 k-points, spin-polarised) on 4 vCPUs, summing to 48 min.", "Together these used 19 vCPU-hours.", "Its runs, timed or not, include those on the perfect crystal, but not any shared ones behind its element's energy.", "Besides those, the learned potential PET-OMat, relaxations with an atom of another element moved into the empty site: 3 min on 16 vCPUs (Intel Xeon), for 64 vacancies at once."]}}